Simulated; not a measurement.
{"formula": "RbCa2Ta3O10", "space_group": "P4/mmm", "property": "surface energy and band edges", "of": {"face": "(1 0 1)", "termination": "half a plane of O, with O at 0.38 Å and Ca at 0.57 Å beneath it as cut"}, "method": {"name": "r²SCAN on a slab", "program": "dft"}, "notes": ["The cut leaves half of one plane on each side, and a face that ends in a whole plane can have very different values.", "The cut breaks 9.8 Ca–O (2.50 to 2.78 Å), 6.6 Rb–O (3.16 Å) and 4.9 Ta–O (1.95 to 2.00 Å) bonds per nm², besides 6.6 Ca–O (2.99 Å) contacts, for the two new faces together.", "The slab is bare and stoichiometric. A learned potential (PET-OMat) chose its cut and starting positions, from which r²SCAN relaxed it, with its middle held.", "The values leave out spin–orbit coupling.", "The remaining notes are on the crystal's structure and ground state.", "The gap in r²SCAN is typically 20 to 30% too narrow, by our tests."], "caution": "Some of these results are doubtful; see the notes after them.", "values": {"surface_energy_J_per_m2": null, "ionisation_energy_eV": null, "electron_affinity_eV": null}, "structure": {"cell": {"a": 3.902, "c": 15.117}, "sites": [["Rb", "1a", 0, 0, 0], ["Ca", "2g", 0, 0, 0.3501], ["Ta", "1d", 0.5, 0.5, 0.5], ["Ta", "2h", 0.5, 0.5, 0.219], ["O", "2e", 0, 0.5, 0.5], ["O", "2h", 0.5, 0.5, 0.1014], ["O", "2h", 0.5, 0.5, 0.371], ["O", "4i", 0, 0.5, 0.2472]], "relaxed_in": "r²SCAN", "starting_structure": "a measured one from the Crystallography Open Database", "slab": {"atoms": 160, "thickness_A": 18.9, "surface_cell": {"a": 3.9, "b": 31.22, "gamma": 90.0}}}, "ground_state": {"method": "r²SCAN", "program": "dft", "energy_above_hull_meV_per_atom": 38, "magnetic_order": "none"}, "notes_on_the_results": {"notes": ["More than 3.5 Å below the face, neighbouring atoms move 0.5 Å against each other as the slab relaxes, so it may no longer be a piece of this crystal. So its figures are unreliable, and none is given as a value."], "on_the_method": {"known_error": "None applies, since it gives no value."}}, "run_times": {"this_property": ["The learned potential PET-OMat, first guess at the structure, which DFT may not use (16 atoms): 15 s on 4 vCPUs (AMD EPYC).", "The learned potential PET-OMat, screening and relaxations of candidate slabs, 4 runs (at most 128 atoms): from 3.0 min (1 face) to 17 min (13 faces) on 16 vCPUs, summing to 27 min.", "r²SCAN single point, 21 runs: from 25 s (16 atoms, 1,008 k-points) to 11 min (144 atoms, 28 k-points, cell with vacuum) on 16 vCPUs, summing to 61 min.", "r²SCAN single point, 5 runs: from 14 s (16 atoms, 78 k-points) to 20 s (16 atoms, 160 k-points) on 4 vCPUs, summing to 80 s.", "r²SCAN relaxation in a fixed cell, 9 runs (cell with vacuum): from 36 s (48 atoms, 5 k-points, 9 steps) to 9.4 min (144 atoms, 20 k-points, 6 steps) on 16 vCPUs (AMD EPYC), summing to 32 min.", "r²SCAN single point with band energies, 4 runs (cell with vacuum): from 2.4 min (80 atoms, 16 k-points, bands at 21 k-points) to 12 min (144 atoms, 28 k-points, bands at 15 k-points) on 16 vCPUs, summing to 21 min.", "r²SCAN single point with band energies (16 atoms, 36 k-points, bands at 1 k-point): 8 s on 4 vCPUs (Intel Xeon).", "HSE06 single point with band energies (16 atoms, 36 k-points, bands at 2 k-points): 14 s on 16 vCPUs (AMD EPYC).", "Together these used 38 vCPU-hours.", "These runs were for 6 cuts of its faces together."]}}